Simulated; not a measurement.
{"formula": "AgInSeS", "space_group": "Cc", "property": "orbital make-up of the electronic states", "method": {"name": "r²SCAN+rVV10, with Löwdin's projections of the states", "program": "our DFT code", "known_error": "In our tests on 61 crystals, our DFT code and VASP agreed within 0.05 eV on a centre and 1 point on a share nine times in ten, but another choice of orbitals often changes a share by 10 to 60% of itself, and typically moves a centre by 0.1 eV, or by 0.3 for an early metal's d and 0.7 for a metal's p."}, "notes": ["Our DFT code projects the states on free atoms' orbitals, made orthogonal by Löwdin's method, and our own script averages over energy, so counts and shares are approximate.", "A shell's centre is the mean energy of the middle 80% of its filled states, over all its element's atoms, and its marks are the means around their 10% and 90% points. Its count includes its share of the bonds, so a formally empty shell has one too.", "The shares of the highest filled and the lowest empty state are means over any states that are degenerate with them. Those within 0.3 eV can differ, since a flatter band nearby can outweigh that state.", "These states are calculated without spin–orbit coupling, which would split In 5p and Se 4p.", "The remaining notes are on the crystal's structure and ground state.", "r²SCAN+rVV10 puts Cu's and Ag's filled d levels too high, so such a compound's gap is typically 0.6 to 1.1 eV too narrow, and can close."], "caution": "Some of these results are doubtful; see the notes after them.", "structure": {"cell": {"a": 8.453, "b": 8.484, "c": 7.11, "beta": 126.04}, "sites": [["Ag", "4a", 0, 0.1525, 0], ["In", "4a", 0.0106, 0.3754, 0.5038], ["Se", "4a", 0.132, 0.1186, 0.7454], ["S", "4a", 0.1327, 0.3886, 0.2607]], "relaxed_in": "r²SCAN+rVV10", "starting_structure": "a calculated one from the Open Quantum Materials Database"}, "values": {"filled_shells": {"Ag 4d": {"electrons_per_atom": 9.8, "centre_eV": -3.12, "lower_mark_eV": -4.3, "upper_mark_eV": -1.3}, "In 5s": {"electrons_per_atom": 1.0, "centre_eV": -6.55, "lower_mark_eV": -13.2, "upper_mark_eV": -3.3}, "In 5p": {"electrons_per_atom": 1.5, "centre_eV": null, "lower_mark_eV": null, "upper_mark_eV": -1.7}, "Se 4p": {"electrons_per_atom": 4.7, "centre_eV": -2.71, "lower_mark_eV": -5.1, "upper_mark_eV": -0.6}, "S 3p": {"electrons_per_atom": 4.8, "centre_eV": -3.16, "lower_mark_eV": -5.5, "upper_mark_eV": -0.8}}, "shares_within_0.3_eV_of_the_valence_band_top_percent": {"Se 4p": 40, "S 3p": 30, "Ag 4d": 26, "In 5p": 1, "the rest": 3}, "shares_within_0.3_eV_of_the_conduction_band_bottom_percent": {"In 5s": 28, "Se 4p": 13, "S 3p": 7, "Ag 4d": 2, "the rest": 49}, "shares_of_the_highest_filled_state_percent": {"Se 4p": 39, "S 3p": 32, "Ag 4d": 26, "the rest": 2}, "shares_of_the_lowest_empty_state_percent": {"In 5s": 31, "Se 4p": 9, "S 3p": 2, "Ag 4d": 1, "the rest": 58}}, "ground_state": {"method": "r²SCAN+rVV10", "program": "our DFT code", "energy_above_hull_meV_per_atom": 5, "magnetic_order": "none"}, "notes_on_the_results": {"notes": ["Part of In 5p lies far down, among the s bands, which pull its lower mark down to −13.0 eV, and can pull its centre too, which comes out at −5.72 eV, so neither is given as a value.", "Energies are from the valence-band top, and states are counted down to −12 eV, or −17 for In 5s, In 5p, Se 4p and S 3p. A shell may have gaps between its marks, so its centre is a mean and needn't be a level. Weight in a distant band can pull a mark far out, and the centre too.", "At the conduction-band bottom the band is so light that few k-points lie near it, so the shares within 0.3 eV of it may be off by 10 points.", "The rest of the states lies in shells that aren't named, such as most elements' outer s, or in no orbital, as between the atoms. At the conduction-band bottom it is so large that the named shells are a poor description. Most metals' empty p shells aren't projected on, so their neighbours' counts and shares take in part of that weight."]}, "run_times": {"this_property": ["Our DFT code, r²SCAN+rVV10 single point with density of states (8 atoms, 180 k-points, 1,210-point k-mesh for the density of states): 62 s on 16 vCPUs (Intel Xeon)."]}}